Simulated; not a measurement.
{"formula": "NpBr3F", "space_group": "Ima2", "property": "refractive index and optical absorption", "method": {"name": "r²SCAN+rVV10 by independent particles, moved to HSE06's gap, without excitons, local fields, phonons or spin–orbit coupling", "program": "dft", "known_error": "We have no test on magnets, and in our tests on 54 other crystals with direct gaps over 1.2 eV, it missed the refractive index measured below the gap by 3% on average."}, "notes": ["Spin–orbit coupling, which is left out, splits a partly filled f shell, and may change the gap and this spectrum markedly.", "The onsets share the error of HSE06's gap. We have no test on such magnets, and in our tests on four magnetic dioxides of actinides HSE06 missed the measured gap by 0.3 eV on average.", "Coordinates of k are in the reciprocal axes of the conventional cell.", "The remaining notes are on the crystal's structure and ground state.", "A partly filled 5f shell has several states in r²SCAN, and a calculation can end in one that is up to 0.1 eV per atom above the lowest, with another gap and another ranking of the magnetic orders.", "The ground state's moments on neptunium are the spins alone, without the orbital moments that spin–orbit coupling brings. The real moments on neptunium, and their order, may be quite different, or they may vanish.", "r²SCAN puts the filled 5f levels of neptunium too high and the empty ones too low, so the real gap may be much wider than r²SCAN's, as it was by 1.5 to 2 eV in our tests of three dioxides.", "r²SCAN+rVV10 can choose the wrong magnetic order, or give one to a crystal that really has none."], "caution": "Some of these results are doubtful; see the notes after them.", "values": {"refractive_index_at_long_wavelengths": 2.04, "electronic_permittivity": 4.15, "refractive_index_at_589_nm": 2.16, "refractive_index_at_589_nm_by_polarisation": {"along a": 2.25, "along b": 2.09, "along c": 2.13}, "birefringence_at_long_wavelengths": 0.113, "birefringence_at_589_nm": 0.158, "abbe_number": null, "onset_of_direct_absorption_at_1_per_μm_eV": 2.53, "onset_above_band_gap_eV": 0.1, "onset_of_direct_absorption_at_10_per_μm_eV": 3.26, "direct_absorption_at_589_nm_per_μm": 0, "efficiency_of_an_ideal_solar_cell_0.5_μm_thick_by_direct_absorption_percent": 11.4}, "structure": {"cell": {"a": 8.788, "b": 7.957, "c": 8}, "sites": [["Np", "4b", 0.25, 0.069, 0], ["Br", "4b", 0.25, 0.0763, 0.3461], ["Br", "8c", 0.0502, 0.7143, 0.5312], ["F", "4b", 0.25, 0.0285, 0.7506]], "relaxed_in": "r²SCAN+rVV10", "starting_structure": "a calculated one from the Alexandria database"}, "ground_state": {"method": "r²SCAN+rVV10", "program": "dft", "energy_above_hull_meV_per_atom": 45, "magnetic_order": "ferromagnetic"}, "notes_on_the_results": {"notes": ["Every transition is moved up by 1.34 eV, which makes the least direct gap 2.50 eV, as in HSE06. The band gap in HSE06 is 2.43 eV, and without phonons nothing is absorbed between the two.", "The transition across r²SCAN+rVV10's least direct gap, at the zone-boundary point k = (0, 0.5, 0.5), is weak: its Kane energy 2|p|²/m is 0.02 eV, as a mean over polarisations (0.00 along a, 0.01 along b and 0.06 along c). No transition at that point up to 3.0 eV higher has a mean Kane energy of 1 eV.", "Some polarisation reaches 1 per μm at 2.50 eV, and at 2.61 eV all of them do, a spread of 0.10 eV. By axis, it is first reached at 2.59 eV along a, 2.61 eV along b and 2.50 eV along c.", "Up to 10 eV, the mean ε₂, smoothed by 0.1 eV, has peaks of 2.3 at 4.4 eV, 2.4 at 6.3 eV and 4.5 at 9.1 eV.", "The mean index rises by 0.2276 from 656 to 486 nm, for an Abbe number of 5.1, which doesn't count, since the crystal absorbs at or near those wavelengths.", "Sunlight (AM1.5G) offers 7.1 mA/cm² above the band gap of 2.43 eV, of which a film 500 nm thick on a mirror, with no reflection at its front, absorbs 5.9 by direct transitions. With only the radiative loss of a perfect absorber with that gap, a film's efficiency would be 11.4%. That is as uncertain as the absorption near the edge.", "The shift exceeds the gap that it corrects, so the strength of the absorption near the edge is uncertain. Where that absorption is strong, the index is uncertain too, even at long wavelengths. In a magnet one shift for all transitions is crude, and those within an ion's own shell, which colour many such crystals, are missing. With Np, spin–orbit coupling could lower the edge by anything from almost nothing to about 1.2 eV, and no value from this spectrum is corrected for that. If p, d or f levels of Np form a band edge, spin–orbit coupling mixes them, which can brighten a weak or forbidden transition, though not one that parity forbids, and can shrink the spread between polarisations. r²SCAN+rVV10 misplaces the f levels of Np, so the transitions from or to them are unreliable."]}, "run_times": {"this_property": ["HSE06 single point with band energies, 2 runs (10 atoms, 3×3×3 k-mesh, bands at 5 k-points, spin-polarised): 2.8 to 4.0 min each on 16 vCPUs (Intel Xeon).", "PBEsol+U single point, 2 runs (10 atoms, 2×2×2 k-mesh, spin-polarised): 11 to 33 s each on 4 vCPUs (Intel Xeon).", "PBEsol+U search for the lowest filling of the orbitals (10 atoms, 2×2×2 k-mesh, spin-polarised, light settings): 77 s on 4 vCPUs (Intel Xeon).", "r²SCAN+rVV10 single point with independent-particle optics, 2 runs (10 atoms, 192 k-points, spin-polarised): 4.3 min (1 k-point for the optics, 40 empty bands) and 9.4 min (75 empty bands, k·p interpolation between the k-points) on 16 vCPUs (Intel Xeon).", "Together these used 5.6 vCPU-hours."]}}